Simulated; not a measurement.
{"formula": "HgCl2", "space_group": "Pnma", "property": "an error bar on a formation energy", "method": {"name": "BEEF-vdW's ensemble, starting from the crystal as relaxed in r²SCAN+rVV10", "program": "VASP 6.6.1", "settings": {"compare": "elements"}, "run_in": "BEEF-vdW", "as_run": ["Energies in BEEF-vdW, by VASP. Each spread is one standard deviation over its ensemble of functionals, with the structures and densities held.", "The crystal was relaxed again in BEEF-vdW, and its volume grew by 32.4%."], "by_quantity": ["formation energy: BEEF-vdW, with its ensemble's spread"], "in_general": "The crystal, its elements and competing phases are relaxed in BEEF-vdW, which has an ensemble of variants (Wellendorff et al., 2012). All variants are GGAs with the same dispersion, so their spread misses shared errors. Of our 124 nonmagnetic compounds, 65% had a measured enthalpy within one spread. BEEF-vdW's formation enthalpies averaged 0.18 eV per atom too shallow for insulators, 0.12 for carbides, nitrides and borides, and about right for intermetallics. VASP gives the energies, their parts, forces and stresses, and ASE makes the ensemble's members from the parts. Our own scripts step the structures to their minima, take differences between phases, and work out the members' spread and shares."}, "notes": ["Energies in BEEF-vdW, by VASP. Each spread is one standard deviation over its ensemble of functionals, with the structures and densities held.", "It wasn't set against any competing phase."], "structure": {"cell": {"a": 12.642, "b": 5.863, "c": 4.269}, "sites": [["Hg", "4c", 0.1249, 0.25, 0.0462], ["Cl", "4c", 0.2676, 0.25, 0.3831], ["Cl", "4c", 0.4833, 0.25, 0.7941]], "relaxed_in": "r²SCAN+rVV10", "starting_structure": "a measured one from the Crystallography Open Database"}, "values": {"formation_energy_in_BEEF-vdW_in_eV_per_atom": "-0.697 (relaxed again to a b axis 14% longer than its ground state's)", "spread_of_the_formation_energy_over_BEEF-vdW's_ensemble_in_eV_per_atom": "0.11 (relaxed again to a b axis 14% longer than its ground state's)"}, "notes_on_the_results": {"notes": ["The crystal was relaxed again in BEEF-vdW, and its volume grew by 32.4%.", "Formation energy: −0.697 eV per atom, with a spread of 0.110, from fcc Hg (space group Fm-3m, not its usual form; BEEF-vdW hardly binds mercury, so this is a much expanded insulator, and not the metal) and Cl₂ molecules.", "In BEEF-vdW the crystal relaxed again to a b axis 14% longer than its ground state's. So a difference from a value for the ground state's structure may be partly the structure's."], "on_the_method": {"uncertainty_of_the_calculation": {"formation energy": "0.11 eV per atom"}}}, "run_times": {"this_calculation": ["VASP, BEEF-vdW single point (12 atoms, 18 k-points, light settings): 39 s on 16 vCPUs (AMD EPYC).", "The learned potential PET-OMat, finite-difference Hessian to precondition DFT's relaxation, 3 runs (12 atoms): 10 to 12 s each on 4 vCPUs (Intel Xeon), summing to 32 s.", "VASP, BEEF-vdW relaxation, 3 runs (12 atoms): from 4.0 min (12 k-points, 4 steps) to 11 min (18 k-points, 10 steps) on 16 vCPUs, summing to 22 min.", "VASP, BEEF-vdW single point with its error ensemble, 3 runs: from 13 s (1 atom, 7×7×7 k-mesh) to 2.6 min (2 atoms, 1 k-point) on 16 vCPUs, summing to 5.2 min.", "Together these used 7.3 vCPU-hours."]}}